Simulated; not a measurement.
{"material": "SrTiO₃/La₀.₅Y₀.₅Al₀.₂₅In₀.₇₅O₃ on SrTiO₃(001)", "family": "junctions of perovskite oxides", "design": {"substrate": "SrTiO3", "face": "001", "first": "SrTiO3", "second": "La0.5Y0.5Al0.25In0.75O3"}, "junction": "SrTiO₃/La₀.₅Y₀.₅Al₀.₂₅In₀.₇₅O₃ on SrTiO₃(001)", "structure": "perovskite", "substrate": "SrTiO₃", "face": "(001)", "method": {"program": "dft", "version": "0.2.0 for most permittivities and relaxations of superlattices", "settings": "PAW at 520 eV. Each layer is relaxed in r²SCAN as a strained bulk crystal. Its band edges are those of a dielectric-dependent hybrid, which is PBE0 with its share of exact exchange set once to the inverse of the layer's electronic permittivity in r²SCAN. r²SCAN adds the shifts from a finer k-mesh and from spin–orbit coupling. The potentials at the atoms of an r²SCAN superlattice line up the two layers, whose middles are held while the interfaces relax, and the barriers are the mean of its two interfaces'."}, "check_against_measurements": {"summary": "The barrier for holes was compared with five measured junctions (Schafranek et al., 2011; Treske et al., 2015; Baniecki et al., 2017; Kim et al., 2019; Hoffmann et al., 2026), which are too few for a verdict. Two of the five are photoemission values that their authors think 0.3 and 0.4 eV too small, and two more junctions were left out since laboratories disagree. Its mean error was 0.58 eV in a value, more than the measured values' mean size of 0.34 eV, and 0.43 eV in a change between two junctions, which beats predicting no change (0.73 eV) only through one of the five. Two barriers calculated as 1.1 eV were measured as 0.16 and 0.30 eV, and one calculated as −0.54 eV as 0.15 eV. HSE06, which hadn't been chosen beforehand, did better on the same five, with 0.37 eV in a value and 0.16 eV in a change. The barrier for electrons did worse than predicting no change, with a mean error of 1.2 eV on six junctions, whose values were derived from valence offsets and gaps, or from tunnelling fits that their authors call underestimates (Kim et al., 2017 and 2019; Cho et al., 2021). Alloys and the gaps are unchecked.", "properties": {"barrier for holes": {"bar": "missed, with too few cases, an error in a change of 0.43 eV, against a bar of 0.35 and 0.73 for predicting no change, and an error in a value of 0.58 eV, against a bar of 0.17", "least_change_taken_as_resolved": "0.75 eV"}}, "failed": {"barrier for electrons": "an error in a change of 0.83 eV, against a bar of 0.13 and 0.27 for predicting no change"}}, "warnings": "An alloy is one small ordered cell, the interfaces are undoped, and the atoms don't vibrate. Whether a layer could be grown, or would relax its strain, separate or take another structure, is untested. Each bulk layer keeps a centre of inversion, so a ferroelectric is calculated unpolarised. The superlattice's free planes can polarise. In five junctions with a titanate, barring their moves in the plane changed the r²SCAN line-up by up to 0.05 eV. Relaxed in the DFT code's r²SCAN, eleven alloys' lattice constants lay from 0.1% below to 0.8% above the interpolated ones, so an alloy's strains can be out by that much. Two B cations in equal amounts are in rock-salt order, whose gap may be far from a random alloy's. The layers share an AO plane at one interface and a BO₂ plane at the other, and the barriers are the mean of the two. Those planes leave no charge even where the cations' valences differ, so any electron gas is left out.", "definitions": "The barrier for electrons is the second layer's conduction edge less the first's, and that for holes is the first's valence edge less the second's. Of the four methods, the last is the result, and the only one that the check against measurements speaks of. The substrate only sets the lattice in the plane. Strain is positive under tension, against a lattice that in an alloy is interpolated linearly between calculated ones.", "barriers_from_the_first_layer_into_the_second_eV": {"r²SCAN": {"electrons": 1.958, "holes": -0.375}, "HSE06": {"electrons": 1.748, "holes": -0.371}, "dielectric-dependent hybrid": {"electrons": 1.935, "holes": -0.039}, "that hybrid with spin–orbit coupling": {"electrons": 1.947, "holes": -0.041}}, "calculated_alignment": "between straddling and staggered, as one barrier is under 0.1 eV", "layers": [{"material": "SrTiO₃", "is_an_ordered_model_of_an_alloy": false, "strains_along_the_cell_vectors_in_the_plane_percent": [0.0, 0.0], "principal_strains_in_the_plane_percent": [0.0, 0.0], "strain_along_the_growth_percent": -0.07, "mean_bonds_A": {"Ti–O": 1.955}, "mean_B_O_B_angles_degrees": {"in the plane": 174.8, "across the plane": 172.7}, "electronic_permittivity_r2scan": 5.65, "share_of_exact_exchange": 0.177, "orbitals_of_the_edges_r2scan": {"valence": {"O 2p": 0.995, "Ti 3d": 0.005}, "conduction": {"Ti 3d": 1.0}}, "gap_eV": {"r²SCAN": 2.306, "HSE06": 3.384, "dielectric-dependent hybrid": 3.457, "that hybrid with spin–orbit coupling": 3.447}, "structure_before_relaxing_A": {"symbols": ["O", "O", "O", "O", "O", "O", "O", "O", "O", "O", "O", "O", "Ti", "Ti", "Ti", "Ti", "Sr", "Sr", "Sr", "Sr"], "cell": [[5.524, 0.0, 0.0], [0.0, 5.524, 0.0], [0.0, 0.0, 7.812]], "positions": [[1.2429, 1.5191, -0.195303], [4.0049, 1.2429, 0.195303], [1.5191, 4.2811, -0.195303], [4.2811, 4.0049, 0.195303], [0.276196, 0.0, 1.953], [2.485804, 2.762, 1.953], [1.2429, 1.5191, 4.101303], [4.0049, 1.2429, 3.710697], [1.5191, 4.2811, 4.101303], [4.2811, 4.0049, 3.710697], [-0.276196, 0.0, 5.859], [3.038196, 2.762, 5.859], [0.0, 0.0, 0.0], [2.762, 2.762, 0.0], [0.0, 0.0, 3.906], [2.762, 2.762, 3.906], [2.762, 0.0, 1.953], [0.0, 2.762, 1.953], [2.762, 0.0, 5.859], [0.0, 2.762, 5.859]]}, "structure_after_relaxing_A": {"symbols": ["O", "O", "O", "O", "O", "O", "O", "O", "O", "O", "O", "O", "Ti", "Ti", "Ti", "Ti", "Sr", "Sr", "Sr", "Sr"], "cell": [[5.524, 0.0, 0.0], [0.0, 5.524, 0.0], [0.0, 0.0, 7.806598]], "positions": [[1.380011, 1.382032, 7.718395], [4.142011, 1.379968, 0.088204], [1.381989, 4.144032, 7.718395], [4.143989, 4.141968, 0.088204], [0.123908, 0.000296, 1.95165], [2.638092, 2.762296, 1.95165], [1.380011, 1.382032, 3.991503], [4.142011, 1.379968, 3.815095], [1.381989, 4.144032, 3.991503], [4.143989, 4.141968, 3.815095], [5.400092, -0.000296, 5.854949], [2.885908, 2.761704, 5.854949], [0.0, -0.0, -0.0], [2.762, 2.762, -0.0], [0.0, -0.0, 3.903299], [2.762, 2.762, 3.903299], [2.764419, -0.000317, 1.95165], [-0.002419, 2.761683, 1.95165], [2.759581, 0.000317, 5.854949], [0.002419, 2.762317, 5.854949]]}}, {"material": "La₀.₅Y₀.₅Al₀.₂₅In₀.₇₅O₃", "is_an_ordered_model_of_an_alloy": true, "strains_along_the_cell_vectors_in_the_plane_percent": [-2.11, -2.11], "principal_strains_in_the_plane_percent": [-2.11, -2.11], "strain_along_the_growth_percent": 3.9, "mean_bonds_A": {"In–O": 2.149, "Al–O": 1.951}, "mean_B_O_B_angles_degrees": {"in the plane": 142.9, "across the plane": 145.3}, "electronic_permittivity_r2scan": 4.25, "share_of_exact_exchange": 0.235, "orbitals_of_the_edges_r2scan": {"valence": {"O 2p": 0.916, "In 4d": 0.064, "Y 4d": 0.01}, "conduction": {"O 2s": 0.271, "O 2p": 0.137, "In 5s": 0.31, "Al 3s": 0.02, "La 5s": 0.011, "La 6s": 0.134, "La 4f": 0.009, "Y 4s": 0.006, "Y 5s": 0.099}}, "gap_eV": {"r²SCAN": 3.889, "HSE06": 4.761, "dielectric-dependent hybrid": 5.354, "that hybrid with spin–orbit coupling": 5.353}, "structure_before_relaxing_A": {"symbols": ["O", "O", "O", "O", "O", "O", "O", "O", "O", "O", "O", "O", "In", "In", "In", "Al", "La", "Y", "La", "Y"], "cell": [[5.524, 0.0, 0.0], [0.0, 5.524, 0.0], [0.0, 0.0, 8.083718]], "positions": [[1.2429, 1.5191, -0.202078], [4.0049, 1.2429, 0.202078], [1.5191, 4.2811, -0.202078], [4.2811, 4.0049, 0.202078], [0.276221, 0.0, 2.020929], [2.485779, 2.762, 2.020929], [1.2429, 1.5191, 4.243937], [4.0049, 1.2429, 3.839781], [1.5191, 4.2811, 4.243937], [4.2811, 4.0049, 3.839781], [-0.276221, 0.0, 6.062788], [3.038221, 2.762, 6.062788], [0.0, 0.0, 0.0], [2.762, 2.762, 0.0], [0.0, 0.0, 4.041859], [2.762, 2.762, 4.041859], [2.762, 0.0, 2.020929], [0.0, 2.762, 2.020929], [2.762, 0.0, 6.062788], [0.0, 2.762, 6.062788]]}, "structure_after_relaxing_A": {"symbols": ["O", "O", "O", "O", "O", "O", "O", "O", "O", "O", "O", "O", "In", "In", "In", "Al", "La", "Y", "La", "Y"], "cell": [[5.524, 0.0, 0.0], [0.0, 5.524, 0.0], [-0.01813, 0.036918, 8.29206]], "positions": [[1.025192, 1.759908, 7.608445], [3.794848, 1.055625, 0.469629], [1.711023, 4.505293, 7.822431], [4.480678, 3.80101, 0.683615], [0.502662, 0.324529, 2.093935], [2.076997, 2.922275, 2.229371], [1.204309, 1.739943, 4.596242], [3.810129, 1.266388, 3.708048], [1.695741, 4.29453, 4.584012], [4.301561, 3.820975, 3.695818], [5.003209, -0.287611, 6.198124], [3.428873, 2.638643, 6.062689], [0.0, -0.0, -0.0], [2.762, 2.762, -0.0], [-0.009065, 0.018459, 4.14603], [2.752935, 2.780459, 4.14603], [2.810924, -0.255476, 2.136483], [-0.116435, 2.515065, 2.220717], [2.694946, 0.292394, 6.155576], [0.098305, 3.045853, 6.071343]]}}], "superlattice": {"thicknesses_A": {"La₀.₅Y₀.₅Al₀.₂₅In₀.₇₅O₃": 22.8, "SrTiO₃": 25.4}, "atoms_held": [1, 3, 6, 8, 11, 14, 17, 20, 23, 26, 29, 31, 34, 36, 39, 42, 45, 48, 51, 53, 56, 59, 63, 66, 70, 73, 76, 79, 82, 85, 89, 92, 95, 98, 102, 105, 108, 111, 115, 118], "structure_before_relaxing_A": {"symbols": ["O", "O", "O", "O", "O", "O", "O", "O", "O", "O", "O", "O", "O", "O", "O", "O", "O", "O", "O", "O", "O", "O", "O", "O", "O", "O", "O", "O", "O", "O", "O", "O", "O", "In", "In", "In", "In", "In", "In", "In", "In", "Al", "Al", "Al", "La", "La", "La", "Y", "Y", "Y", "La", "La", "Y", "Y", "Y", "O", "O", "O", "O", "O", "O", "O", "O", "O", "O", "O", "O", "O", "O", "O", "O", "O", "O", "O", "O", "O", "O", "O", "O", "O", "O", "O", "O", "O", "O", "O", "O", "O", "O", "O", "O", "O", "O", "O", "Ti", "Ti", "Ti", "Ti", "Ti", "Ti", "Ti", "Ti", "Ti", "Ti", "Ti", "Ti", "Ti", "Sr", "Sr", "Sr", "Sr", "Sr", "Sr", "Sr", "Sr", "Sr", "Sr", "Sr", "Sr", "Sr"], "cell": [[5.524, 0.0, 0.0], [0.0, 5.524, 0.0], [-0.049858, 0.101524, 48.174609]], "positions": [[0.993464, 1.824514, 47.490994], [1.025192, 1.759908, 7.608445], [1.007062, 1.796826, 15.900505], [3.776718, 1.092543, 8.761689], [3.758588, 1.129461, 17.053749], [1.679295, 4.5699, 47.70498], [1.711023, 4.505293, 7.822431], [1.692893, 4.542211, 16.114491], [4.462548, 3.837928, 8.975675], [4.444418, 3.874846, 17.267735], [0.502662, 0.324529, 2.093935], [0.484532, 0.361447, 10.385995], [0.466402, 0.398365, 18.678055], [2.076997, 2.922275, 2.229371], [2.058867, 2.959193, 10.521431], [2.040737, 2.996111, 18.813491], [1.204309, 1.739943, 4.596242], [1.186179, 1.776861, 12.888302], [1.168049, 1.813779, 21.180362], [3.810129, 1.266388, 3.708048], [3.791999, 1.303306, 12.000108], [3.773869, 1.340224, 20.292168], [1.695741, 4.29453, 4.584012], [1.677611, 4.331448, 12.876072], [1.659481, 4.368366, 21.168132], [4.301561, 3.820975, 3.695818], [4.283431, 3.857893, 11.987878], [4.265301, 3.894811, 20.279938], [5.003209, 5.236389, 6.198124], [4.985079, 5.273307, 14.490184], [3.428873, 2.638643, 6.062689], [3.410743, 2.675561, 14.354749], [3.392613, 2.712479, 22.646809], [-0.0, 0.0, 0.0], [5.50587, 0.036918, 8.29206], [5.48774, 0.073836, 16.58412], [2.74387, 2.798918, 8.29206], [2.72574, 2.835836, 16.58412], [5.514935, 0.018459, 4.14603], [5.496805, 0.055377, 12.43809], [5.478675, 0.092295, 20.73015], [2.752935, 2.780459, 4.14603], [2.734805, 2.817377, 12.43809], [2.716675, 2.854295, 20.73015], [2.810924, 5.268524, 2.136483], [2.792794, 5.305442, 10.428543], [2.774664, 5.34236, 18.720603], [5.407565, 2.515065, 2.220717], [5.389435, 2.551983, 10.512777], [5.371305, 2.588901, 18.804837], [2.694946, 0.292394, 6.155576], [2.676816, 0.329312, 14.447636], [0.098305, 3.045853, 6.071343], [0.080175, 3.082771, 14.363403], [0.062045, 3.119689, 22.655463], [1.330154, 1.483556, 24.666611], [1.330154, 1.483556, 32.473209], [1.330154, 1.483556, 40.279807], [4.092154, 1.481492, 24.843018], [4.092154, 1.481492, 32.649616], [4.092154, 1.481492, 40.456214], [4.142011, 1.379968, 0.088204], [1.332132, 4.245556, 24.666611], [1.332132, 4.245556, 32.473209], [1.332132, 4.245556, 40.279807], [4.094132, 4.243492, 24.843018], [4.094132, 4.243492, 32.649616], [4.094132, 4.243492, 40.456214], [4.143989, 4.141968, 0.088204], [0.074051, 0.101821, 26.706464], [0.074051, 0.101821, 34.513062], [0.074051, 0.101821, 42.31966], [2.588234, 2.86382, 26.706464], [2.588234, 2.86382, 34.513062], [2.588234, 2.86382, 42.31966], [1.330154, 1.483556, 28.746317], [1.330154, 1.483556, 36.552915], [1.330154, 1.483556, 44.359513], [4.092153, 1.481492, 28.569909], [4.092154, 1.481492, 36.376507], [4.092154, 1.481492, 44.183105], [1.332132, 4.245556, 28.746317], [1.332132, 4.245557, 36.552915], [1.332131, 4.245556, 44.359513], [4.094131, 4.243492, 28.569909], [4.094132, 4.243492, 36.376507], [4.094131, 4.243492, 44.183105], [5.350235, 0.101229, 22.803165], [5.350234, 0.101229, 30.609763], [5.350234, 0.101229, 38.416361], [5.350234, 0.101229, 46.222959], [2.83605, 2.863228, 30.609763], [2.836051, 2.863228, 38.416361], [2.836051, 2.863228, 46.222959], [5.474142, 0.101525, 24.754814], [5.474142, 0.101525, 32.561412], [5.474142, 0.101525, 40.36801], [2.712142, 2.863524, 24.754814], [2.712142, 2.863524, 32.561412], [2.712142, 2.863524, 40.36801], [2.762, 2.762, -0.0], [5.474143, 0.101525, 28.658113], [5.474142, 0.101525, 36.464711], [5.474143, 0.101525, 44.271309], [2.712142, 2.863524, 28.658113], [2.712142, 2.863524, 36.464711], [2.712142, 2.863524, 44.271309], [2.714562, 0.101208, 26.706464], [2.714562, 0.101208, 34.513062], [2.714562, 0.101208, 42.31966], [5.471724, 2.863208, 26.706464], [5.471724, 2.863208, 34.513062], [5.471724, 2.863208, 42.31966], [2.709723, 0.101842, 22.803165], [2.709723, 0.101842, 30.609763], [2.709723, 0.101842, 38.416361], [2.709723, 0.101842, 46.222959], [5.476562, 2.863842, 30.609763], [5.476562, 2.863841, 38.416361], [-0.047438, 2.863841, 46.222959]]}, "structure_after_relaxing_A": {"symbols": ["O", "O", "O", "O", "O", "O", "O", "O", "O", "O", "O", "O", "O", "O", "O", "O", "O", "O", "O", "O", "O", "O", "O", "O", "O", "O", "O", "O", "O", "O", "O", "O", "O", "In", "In", "In", "In", "In", "In", "In", "In", "Al", "Al", "Al", "La", "La", "La", "Y", "Y", "Y", "La", "La", "Y", "Y", "Y", "O", "O", "O", "O", "O", "O", "O", "O", "O", "O", "O", "O", "O", "O", "O", "O", "O", "O", "O", "O", "O", "O", "O", "O", "O", "O", "O", "O", "O", "O", "O", "O", "O", "O", "O", "O", "O", "O", "O", "Ti", "Ti", "Ti", "Ti", "Ti", "Ti", "Ti", "Ti", "Ti", "Ti", "Ti", "Ti", "Ti", "Sr", "Sr", "Sr", "Sr", "Sr", "Sr", "Sr", "Sr", "Sr", "Sr", "Sr", "Sr", "Sr"], "cell": [[5.524, 0.0, 0.0], [0.0, 5.524, 0.0], [-0.049858, 0.101524, 48.174609]], "positions": [[1.035872, 1.89737, 48.104394], [1.025192, 1.759908, 7.608445], [0.996029, 1.792279, 15.89899], [3.776718, 1.092543, 8.761689], [3.682194, 1.082231, 17.014504], [1.752881, 4.544219, 48.090473], [1.711023, 4.505293, 7.822431], [1.653181, 4.524133, 16.111276], [4.462548, 3.837928, 8.975675], [4.421488, 3.881853, 17.36005], [0.437797, 0.270061, 2.147332], [0.484532, 0.361447, 10.385995], [0.420661, 0.450462, 18.711422], [2.152943, 2.881988, 2.175455], [2.058867, 2.959193, 10.521431], [2.03162, 3.011982, 18.852541], [1.233762, 1.733544, 4.586716], [1.186179, 1.776861, 12.888302], [1.085132, 1.865081, 21.233115], [3.823431, 1.269169, 3.714351], [3.791999, 1.303306, 12.000108], [3.725629, 1.380823, 20.380213], [1.725546, 4.295439, 4.551306], [1.677611, 4.331448, 12.876072], [1.55044, 4.347815, 21.181923], [4.320822, 3.809452, 3.650346], [4.283431, 3.857893, 11.987878], [4.198239, 3.943503, 20.407759], [5.008164, 5.222787, 6.200611], [4.985079, 5.273307, 14.490184], [3.445244, 2.640053, 6.058101], [3.410743, 2.675561, 14.354749], [3.236341, 2.838279, 22.765368], [-0.016994, -0.035705, 0.089629], [5.50587, 0.036918, 8.29206], [5.467596, 0.08684, 16.60564], [2.74387, 2.798918, 8.29206], [2.715614, 2.843238, 16.603508], [5.504483, 0.014741, 4.168444], [5.496805, 0.055377, 12.43809], [5.458507, 0.134537, 20.774397], [2.794199, 2.780845, 4.147493], [2.734805, 2.817377, 12.43809], [2.625954, 2.876554, 20.756441], [2.786421, 5.304344, 2.14651], [2.792794, 5.305442, 10.428543], [2.752294, 5.378033, 18.762716], [5.417947, 2.497675, 2.11257], [5.389435, 2.551983, 10.512777], [5.363809, 2.652486, 18.935709], [2.695035, 0.291825, 6.155312], [2.676816, 0.329312, 14.447636], [0.115478, 3.03384, 6.053973], [0.080175, 3.082771, 14.363403], [0.054577, 3.170768, 22.755106], [1.091698, 1.690218, 24.378171], [1.330154, 1.483556, 32.473209], [1.345343, 1.466159, 40.269877], [3.917226, 1.300213, 24.909267], [4.092154, 1.481492, 32.649616], [4.107462, 1.508572, 40.466261], [3.813514, 1.242023, 0.473434], [1.475501, 4.335676, 24.469927], [1.332132, 4.245556, 32.473209], [1.303606, 4.228642, 40.271436], [4.257688, 4.06297, 24.938069], [4.094132, 4.243492, 32.649616], [4.064643, 4.271562, 40.467688], [4.337154, 3.807426, 0.598004], [0.183653, 0.136737, 26.650711], [0.074051, 0.101821, 34.513062], [0.090558, 0.099131, 42.319623], [2.524304, 2.846339, 26.674657], [2.588234, 2.86382, 34.513062], [2.545596, 2.856675, 42.325883], [1.36317, 1.460119, 28.764201], [1.330154, 1.483556, 36.552915], [1.294146, 1.500569, 44.405011], [4.126812, 1.494385, 28.52533], [4.092154, 1.481492, 36.376507], [4.064644, 1.474586, 44.143907], [1.325578, 4.229411, 28.741198], [1.332132, 4.245557, 36.552915], [1.338244, 4.254235, 44.39537], [4.098789, 4.260795, 28.507798], [4.094132, 4.243492, 36.376507], [4.079712, 4.223081, 44.134386], [5.112927, -0.109751, 22.865195], [5.343521, 0.096512, 30.591525], [5.350234, 0.101229, 38.416361], [5.21679, 0.051412, 46.173373], [2.856671, 2.870913, 30.596229], [2.836051, 2.863228, 38.416361], [2.918063, 2.838327, 46.289742], [5.438023, 0.233312, 24.71367], [5.474142, 0.101525, 32.561412], [5.472745, 0.1073, 40.37003], [2.809032, 2.970391, 24.635137], [2.712142, 2.863524, 32.561412], [2.704149, 2.868942, 40.379823], [2.645685, 2.759154, 0.130372], [5.498147, 0.088041, 28.646828], [5.474142, 0.101525, 36.464711], [5.451815, 0.174663, 44.27649], [2.723045, 2.841126, 28.606889], [2.712142, 2.863524, 36.464711], [2.71065, 2.938869, 44.298376], [2.73085, 0.071321, 26.732877], [2.714562, 0.101208, 34.513062], [2.703813, 0.128916, 42.307168], [5.511625, 2.85895, 26.718463], [5.471724, 2.863208, 34.513062], [5.463406, 2.890955, 42.309829], [2.669635, 0.311695, 22.731965], [2.717766, 0.090358, 30.609185], [2.709723, 0.101842, 38.416361], [2.686884, 0.193796, 46.166376], [5.483225, 2.856189, 30.604415], [5.476562, 2.863841, 38.416361], [-0.075938, 2.934296, 46.171812]]}}, "run_times": ["r²SCAN relaxation of a strained layer in the DFT code, 2 runs (20 atoms): 23 to 38 s each on 16 vCPUs (AMD EPYC).", "r²SCAN bands and permittivity of a strained layer in the DFT code (20 atoms): 263 s on 16 vCPUs (AMD EPYC).", "r²SCAN, HSE06, dielectric-dependent hybrid and spin–orbit levels of a strained layer in the DFT code, 2 runs (20 atoms): 81 to 256 s each on 16 vCPUs (AMD EPYC, Intel Xeon).", "r²SCAN relaxation of a strained layer in the DFT code, 2 runs (20 atoms): 62 to 94 s each on 16 vCPUs (AMD EPYC, Intel Xeon).", "r²SCAN bands and permittivity of a strained layer in the DFT code (20 atoms): 160 s on 16 vCPUs (Intel Xeon).", "r²SCAN relaxation of the superlattice (120 atoms): 564 s on 16 vCPUs (Intel Xeon)."]}